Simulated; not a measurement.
{"formula": "C14H10N2O", "space_group": "P2_1", "property": "electric field gradients and quadrupole couplings", "method": {"name": "r²SCAN+rVV10", "program": "dft", "known_error": "In our tests on 74 crystals, 83 quadrupole couplings of various elements lay typically 10% from the measured ones, and within 25% four times in five, though small ones can be far off."}, "notes": ["The gradients are for atoms at rest. Vzz is the tensor's principal value of largest size. A coupling is the size of eQVzz/h, for the isotope's tabulated quadrupole moment Q (Stone, IAEA, INDC(NDS)-0833, 2021). A site's number counts its element's sites in the structure's order.", "Our tests had no ²H, and no ¹⁴N in a molecule. Where water or a CH₃, NH₃ or NH₄ group turns, a measured coupling is an average, and can be far smaller.", "The remaining notes are on the crystal's structure and ground state.", "In a crystal of molecules, the gap in r²SCAN+rVV10 was typically 35 to 45% narrower than by G₀W₀ in our tests."], "caution": "Some of these results are doubtful; see the notes after them.", "structure": {"cell": {"a": 4.566, "b": 15.547, "c": 7.613, "beta": 92.39}, "sites": [["C", "2a", 0.0255, 0, 0.1648], ["C", "2a", 0.0467, 0.7127, 0.3074], ["C", "2a", 0.1178, 0.0392, 0.3259], ["C", "2a", 0.1574, 0.0247, 0.0089], ["C", "2a", 0.134, 0.7438, 0.146], ["C", "2a", 0.1653, 0.7479, 0.4612], ["C", "2a", 0.1937, 0.434, 0.8427], ["C", "2a", 0.3326, 0.1034, 0.3257], ["C", "2a", 0.371, 0.0875, 0.0105], ["C", "2a", 0.3425, 0.8082, 0.1367], ["C", "2a", 0.3763, 0.8129, 0.4532], ["C", "2a", 0.4545, 0.1273, 0.1697], ["C", "2a", 0.4911, 0.3467, 0.3897], ["C", "2a", 0.4708, 0.8438, 0.2906], ["H", "2a", 0.1124, 0.1613, 0.6875], ["H", "2a", 0.0875, 0.9932, 0.8869], ["H", "2a", 0.0341, 0.7174, 0.0259], ["H", "2a", 0.1436, 0.4703, 0.5498], ["H", "2a", 0.0963, 0.7256, 0.5878], ["H", "2a", 0.2466, 0.407, 0.9725], ["H", "2a", 0.4052, 0.1321, 0.4496], ["H", "2a", 0.4036, 0.8317, 0.0093], ["H", "2a", 0.4757, 0.1054, 0.8907], ["H", "2a", 0.379, 0.6771, 0.8284], ["O", "2a", -0.0064, 0.5162, 0.5217], ["N", "2a", 0.3179, 0.4081, 0.702], ["N", "2a", 0.3781, 0.3722, 0.261]], "relaxed_in": "r²SCAN+rVV10", "starting_structure": "a measured one from the Crystallography Open Database"}, "values": {"sites": {"C1": {"Vzz_1e21_V_per_m2": 1.56, "asymmetry": 0.42}, "C2": {"Vzz_1e21_V_per_m2": 2.92, "asymmetry": 0.03}, "C3": {"Vzz_1e21_V_per_m2": -3.48, "asymmetry": 0.39}, "C4": {"Vzz_1e21_V_per_m2": 3.3, "asymmetry": 0.22}, "C5": {"Vzz_1e21_V_per_m2": 3.4, "asymmetry": 0.05}, "C6": {"Vzz_1e21_V_per_m2": 2.99, "asymmetry": 0.3}, "C7": {"Vzz_1e21_V_per_m2": 4.16, "asymmetry": 0.3}, "C8": {"Vzz_1e21_V_per_m2": 2.02, "asymmetry": 0.31}, "C9": {"Vzz_1e21_V_per_m2": 2.31, "asymmetry": 0.16}, "C10": {"Vzz_1e21_V_per_m2": 2.74, "asymmetry": 0.2}, "C11": {"Vzz_1e21_V_per_m2": -1.92, "asymmetry": 0.05}, "C12": {"Vzz_1e21_V_per_m2": 3.31, "asymmetry": 0.14}, "C13": {"Vzz_1e21_V_per_m2": -3.75, "asymmetry": 0.07}, "C14": {"Vzz_1e21_V_per_m2": -2.3, "asymmetry": 0.89}, "H1": {"Vzz_1e21_V_per_m2": 2.91, "asymmetry": 0.07, "isotope": "2H", "quadrupole_coupling_size_MHz": 0.201, "highest_NQR_line_MHz": 0.154}, "H2": {"Vzz_1e21_V_per_m2": 2.79, "asymmetry": 0.06, "isotope": "2H", "quadrupole_coupling_size_MHz": 0.193, "highest_NQR_line_MHz": 0.148}, "H3": {"Vzz_1e21_V_per_m2": 2.84, "asymmetry": 0.05, "isotope": "2H", "quadrupole_coupling_size_MHz": 0.196, "highest_NQR_line_MHz": 0.15}, "H4": {"Vzz_1e21_V_per_m2": 2.47, "asymmetry": 0.21, "isotope": "2H", "quadrupole_coupling_size_MHz": 0.171, "highest_NQR_line_MHz": 0.137}, "H5": {"Vzz_1e21_V_per_m2": 2.86, "asymmetry": 0.07, "isotope": "2H", "quadrupole_coupling_size_MHz": 0.198, "highest_NQR_line_MHz": 0.152}, "H6": {"Vzz_1e21_V_per_m2": 2.54, "asymmetry": 0.08, "isotope": "2H", "quadrupole_coupling_size_MHz": 0.176, "highest_NQR_line_MHz": 0.135}, "H7": {"Vzz_1e21_V_per_m2": 2.9, "asymmetry": 0.08, "isotope": "2H", "quadrupole_coupling_size_MHz": 0.2, "highest_NQR_line_MHz": 0.154}, "H8": {"Vzz_1e21_V_per_m2": 2.78, "asymmetry": 0.08, "isotope": "2H", "quadrupole_coupling_size_MHz": 0.192, "highest_NQR_line_MHz": 0.148}, "H9": {"Vzz_1e21_V_per_m2": 2.9, "asymmetry": 0.07, "isotope": "2H", "quadrupole_coupling_size_MHz": 0.201, "highest_NQR_line_MHz": 0.154}, "H10": {"Vzz_1e21_V_per_m2": 2.92, "asymmetry": 0.06, "isotope": "2H", "quadrupole_coupling_size_MHz": 0.202, "highest_NQR_line_MHz": 0.154}, "O": {"Vzz_1e21_V_per_m2": 13.4, "asymmetry": 0.43, "isotope": "17O", "quadrupole_coupling_size_MHz": 8.31, "highest_NQR_line_MHz": 2.41}, "N1": {"Vzz_1e21_V_per_m2": -7.78, "asymmetry": 0.12, "Vzz_axis": "at 54° to its shortest bond (to C)", "isotope": "14N", "quadrupole_coupling_size_MHz": 3.85, "highest_NQR_line_MHz": 3.0}, "N2": {"Vzz_1e21_V_per_m2": -7.86, "asymmetry": 0.13, "Vzz_axis": "towards a neighbouring C", "isotope": "14N", "quadrupole_coupling_size_MHz": 3.89, "highest_NQR_line_MHz": 3.04}}}, "ground_state": {"method": "r²SCAN+rVV10", "program": "dft", "energy_above_hull_meV_per_atom": 236, "magnetic_order": "none"}, "notes_on_the_results": {"notes": ["By Löwdin's projections, N1's p orbital along the axis of Vzz holds 1.55 electrons, and the two across it 1.20 each on average; N2's p orbital along the axis of Vzz holds 1.49 electrons, and the two across it 1.12 each on average. These counts move charge from anions to cations, so they compare only between sites with like neighbours, and to about 0.03 electron. In our tests such counts followed large changes of a gradient, but not always those of about 10%.", "Where the asymmetry is near 1, Vzz's sign and axis say little.", "The remaining notes are on the crystal's structure and ground state.", "Its volume ends 9% smaller than in the measured structure from which it began. The calculation leaves out thermal and zero-point expansion."]}, "run_times": {"this_property": ["r²SCAN+rVV10 single point with electric field gradients (54 atoms, 80 k-points): 42 s on 16 vCPUs (Intel Xeon).", "r²SCAN+rVV10 single point (54 atoms, 80 k-points): 53 s on 16 vCPUs (Intel Xeon).", "Together these used 25 vCPU-minutes."]}}